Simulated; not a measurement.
{"formula": "In6SnI8", "space_group": "R-3", "property": "Mössbauer parameters", "of": {"nucleus": "119Sn"}, "method": {"name": "r²SCAN+rVV10", "program": "dft", "known_error": "In our tests its isomer shifts missed 27 measured ones by 0.12 mm/s on average, and its splittings were typically a quarter off, and too large for tin(II)."}, "notes": ["The parameters are for atoms at rest. Velocities are for the γ ray of 23.87 keV. The splitting has the sign of eQVzz, for the excited level's tabulated quadrupole moment Q of −132 mb (Stone, IAEA, INDC(NDS)-0833, 2021).", "The isomer shift is against CaSnO₃ or SnO₂, from the density at the nucleus by a straight line that is fitted to the measured shifts of 27 sites. How well it ranks similar crystals hasn't been tested.", "Spin–orbit coupling is left out, which can move the gradients at and beside In, Sn and I. In our tests it moved some heavy elements' by next to nothing, and Bi's in Bi₂Se₃ by over half.", "The remaining notes are on the crystal's structure and ground state.", "The gap of a halide in r²SCAN+rVV10 is typically 25 to 35% too narrow, by our tests."], "values": {"sites": {"Sn": {"isomer_shift_mm_per_s": 3.98, "quadrupole_splitting_mm_per_s": -0.09, "Vzz_1e21_V_per_m2": 1.08, "asymmetry": 0, "Vzz_axis": "along c"}}}, "structure": {"cell": {"a": 10.32, "c": 19.81}, "sites": [["In", "18f", 0.019, 0.3952, 0.9285], ["Sn", "3a", 0, 0, 0], ["I", "6c", 0, 0, 0.3267], ["I", "18f", 0.0036, 0.2519, 0.091]], "relaxed_in": "r²SCAN+rVV10", "starting_structure": "a calculated one from the Alexandria database"}, "ground_state": {"method": "r²SCAN+rVV10", "program": "dft", "energy_above_hull_meV_per_atom": 51, "magnetic_order": "none"}, "notes_on_the_results": {"notes": ["By Löwdin's projections, Sn's valence shell holds 1.95 s and 1.70 p electrons, of which the p orbital along the axis of Vzz holds 0.56 electrons, and the two across it 0.57 each on average. These counts move charge from anions to cations, so they compare only between sites with like neighbours, and to about 0.03 electron. In our tests an imbalance of under 0.2 electron followed the gradient poorly. In a few test crystals an s electron was worth about +3.6 mm/s of shift, and a p electron −0.4."]}, "run_times": {"this_property": ["r²SCAN+rVV10 single point with electric field gradients (15 atoms, 81 k-points): 11 s on 16 vCPUs (Intel Xeon).", "r²SCAN+rVV10 single point (15 atoms, 81 k-points): 22 s on 16 vCPUs (Intel Xeon).", "Together these used 8.8 vCPU-minutes."]}}